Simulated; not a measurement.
{"formula": "Ca4Cu3Am2O8Cl4", "space_group": "I4/mmm", "property": "orbital make-up of the electronic states", "method": {"name": "r²SCAN+U+rVV10 (U = 3 eV on Cu), with Löwdin's projections of the states", "program": "our DFT code", "known_error": "In our tests on eleven compounds of Cr to Ni, VASP's U, which acts on other orbitals than our DFT code's, gave the d states 1 to 9 points more of the valence edge, in one made the lowest empty state another band's, and moved the d states' centre up by up to 0.4 eV and the anion's p down by up to 0.6 in the five where those were compared, while another choice of orbitals often changes a share by 10 to 60% of itself."}, "notes": ["Our DFT code projects the states on free atoms' orbitals, made orthogonal by Löwdin's method, and our own script averages over energy, so counts and shares are approximate.", "A shell's centre is the mean energy of the middle 80% of its filled states, over all its element's atoms, and its marks are the means around their 10% and 90% points. Its count includes its share of the bonds, so a formally empty shell has one too.", "What a shell has below the lowest energy that is counted, as in the 2s bands of N, O and F, is left out, so its count can be short.", "Energies are from the Fermi level, and states are counted down to −12 eV. A shell may have gaps between its marks, so its centre is a mean and needn't be a level. Weight in a distant band can pull a mark far out, and the centre too.", "The U lowers the filled states of the shell that it acts on and raises the empty ones, so these figures depend on its size.", "In reality the 5f states of Am are much changed by spin–orbit coupling and by correlation, which are left out, so their figures are only a rough guide.", "Densities of states are of both spins, and are converged to about 5%, except beside narrow peaks and in dips. Those at the Fermi level are averaged over about 0.1 eV, so beside a steep edge they take in its tail.", "The rest of the states lies in shells that aren't named, such as most elements' outer s, or in no orbital, as between the atoms. Most metals' empty p shells aren't projected on, so their neighbours' counts and shares take in part of that weight.", "The empty d shell of Ca is projected on for the shares, and not for the counts.", "The d shells of Ca and Am are wide enough to take in part of the neighbours' states, so their weight in the filled states and at the Fermi level can be too high.", "The remaining notes are on the crystal's structure and ground state.", "Nearly all the compounds of Am from which the hull is built are copies of like elements' compounds, so a missing competing phase is likelier than usual.", "A partly filled 5f shell has several states in r²SCAN, and a calculation can end in one that is up to 0.1 eV per atom above the lowest, with another gap and another ranking of the magnetic orders. In our tests against measurement, r²SCAN bound trivalent americium too weakly, by about 0.8 eV for each Am atom, and tetravalent by 0.4. So it can make americium divalent where it really isn't.", "The ground state's moments on americium are the spins alone, without the orbital moments that spin–orbit coupling brings. In trivalent americium, the usual kind, the orbital moment cancels the spin, so americium may really have no moment.", "r²SCAN puts the filled 5f levels of americium too high and the empty ones too low, which can close a gap.", "r²SCAN+U+rVV10 can choose the wrong magnetic order, or give one to a crystal that really has none."], "caution": "The crystal's structure or ground state is in some doubt; see the notes after the results.", "structure": {"cell": {"a": 3.878, "c": 41.416}, "sites": [["Ca", "4e", 0, 0, 0.1408], ["Ca", "4e", 0, 0, 0.4627], ["Cu", "2a", 0, 0, 0], ["Cu", "4e", 0, 0, 0.3216], ["Am", "4e", 0, 0, 0.2197], ["O", "4c", 0, 0.5, 0], ["O", "4d", 0, 0.5, 0.25], ["O", "8g", 0, 0.5, 0.1778], ["Cl", "4e", 0, 0, 0.0654], ["Cl", "4e", 0, 0, 0.3871]], "relaxed_in": "r²SCAN+U+rVV10 (U = 3 eV on Cu)", "starting_structure": "a guess, made by putting other elements into another crystal's structure, with its cell estimated from like compounds, by learned potentials and a fit to DFT's volumes"}, "values": {"filled_shells": {"Cu 3d": {"electrons_per_atom": 9.3, "centre_eV": -4.83, "lower_mark_eV": -6.7, "upper_mark_eV": -2.7}, "Am 6d": {"electrons_per_atom": 1.2, "centre_eV": -4.61, "lower_mark_eV": -6.3, "upper_mark_eV": -2.8}, "Am 5f": {"electrons_per_atom": 6.2, "centre_eV": -0.87, "lower_mark_eV": -2.9, "upper_mark_eV": -0.2}, "O 2p": {"electrons_per_atom": 5.1, "centre_eV": -4.13, "lower_mark_eV": -6.6, "upper_mark_eV": -2.4}, "Cl 3p": {"electrons_per_atom": 5.7, "centre_eV": -4.76, "lower_mark_eV": -6.1, "upper_mark_eV": -3.3}}, "states_at_the_fermi_level_per_eV_per_atom": 0.21, "mean_states_per_eV_per_atom_in_ranges_from_the_fermi_level": {"−1.5 to 0 eV": 0.39, "−0.3 to 0 eV": 0.39, "0 to 0.3 eV": 0.11, "0 to 1.5 eV": 0.16}, "shares_at_the_fermi_level_percent": {"Am 5f": 64, "O 2p": 16, "Cu 3d": 15, "Am 6d": 1, "the rest": 4}, "states_at_the_fermi_level_per_eV_per_atom_of_its_element": {"Ca 3d": 0.004, "Cu 3d": 0.22, "Am 6d": 0.017, "Am 5f": 1.44, "O 2p": 0.089, "Cl 3p": 0.004}}, "ground_state": {"method": "r²SCAN+U+rVV10", "program": "our DFT code", "energy_above_hull_meV_per_atom": 36, "magnetic_order": "antiferromagnetic"}, "notes_on_the_results": {"notes": ["Within 1.5 eV of the Fermi level the density of states, per eV and atom and averaged over about 0.1 eV, is highest (0.89) at −1.00 eV. It stays above half of that from −1.13 to −0.83 eV. Within 1.5 eV of the Fermi level it is lowest (0.019) at −1.35 eV.", "The remaining notes are on the crystal's structure and ground state.", "The crystal's strongest bonds, judged by their lengths, formed layers before its relaxation, and now form a three-dimensional network.", "The lowest calculated mixture of competing phases rests on the fitted energy of Cu, with which that metal's compounds are usually off by 0.1 eV for each of its atoms, and seldom by over 0.3. Alloys and other metal-rich compounds of Cu are left out in r²SCAN+U+rVV10, and one of them might lower the mixture.", "The electrons with a U may settle in several states, and this is the lowest that a search found in this cell.", "The crystal comes out as a metal with its U, which suits insulators: a U favours moments, and an order of charges or orbitals that would open a gap can be missed."]}, "run_times": {"this_property": ["Our DFT code, r²SCAN+U+rVV10 single point with density of states (42 atoms, 7×7×7 k-mesh, 12×12×12 k-mesh for the density of states, spin-polarised): 20 min on 16 vCPUs (AMD EPYC).", "Our DFT code, r²SCAN+U+rVV10 single point with density of states (42 atoms, 7×7×7 k-mesh, 12×12×12 k-mesh for the density of states, spin-polarised): 16 min on 32 vCPUs (Intel Xeon).", "Together these used 14 vCPU-hours.", "Of these, the runs added for the analysis of the shells (methods run: r²SCAN+U+rVV10) used 5.4 vCPU-hours.", "Of these, the runs added for the analysis of the Fermi level (methods run: r²SCAN+U+rVV10) used 8.7 vCPU-hours.", "A calculation may also rest on runs that weren't added for it."]}}